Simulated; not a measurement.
{"formula": "Cu2Mg7O9", "space_group": "P-1", "property": "magnetic ordering temperature, exchange couplings and magnons", "method": {"name": "r²SCAN linear response, with a classical Monte Carlo", "program": "The DFT code and UppASD 6.0.2", "known_error": "On insulators it came within a fifth of the measured ordering temperature for 10 of 16 in our first test, but within a quarter for only 3 of 11 in a second, where it gave 0.5 to 5 times the measured one."}, "notes": ["These values belong to the calculated collinear order, which may well not be the real one, and another order would have others.", "The spins are turned slightly, with all the electrons free to relax, and the energy is mapped on E = −Σ J e·e over pairs of unit vectors, so a positive J favours parallel spins.", "The response is on a k-mesh of 60 points, with 372 empty bands and a smearing of 0.05 eV.", "The model leaves out anisotropy, which can hold a collinear order against a small gain.", "The Curie–Weiss temperature is much rougher than an ordering temperature, and can have the wrong sign where couplings compete.", "A coupling's neighbours are the number of such pairs that an atom of its first site has, on average.", "With the same couplings, quantum spins S would have mean-field and Curie–Weiss temperatures (S + 1)/S times as large as these classical ones.", "On Cu, r²SCAN's magnons are probably too high, as Sr₂CuO₂Cl₂'s are by over half.", "The remaining notes are on the crystal's structure and ground state.", "r²SCAN can choose the wrong magnetic order, or give one to a crystal that really has none."], "caution": "Some of these results are doubtful; see the notes after them.", "structure": {"cell": {"a": 3.015, "b": 7.309, "c": 7.769, "alpha": 90.78, "beta": 98.83, "gamma": 93.35}, "sites": [["Cu", "2i", 0.1089, 0.6661, 0.2222], ["Mg", "1a", 0, 0, 0], ["Mg", "2i", 0.2341, 0.3334, 0.4474], ["Mg", "2i", 0.337, 0.0022, 0.6701], ["Mg", "2i", 0.4321, 0.6674, 0.8875], ["O", "1c", 0, 0.5, 0], ["O", "2i", 0.122, 0.1654, 0.2243], ["O", "2i", 0.2166, 0.8338, 0.442], ["O", "2i", 0.2824, 0.5081, 0.6632], ["O", "2i", 0.4987, 0.838, 0.1052]], "relaxed_in": "r²SCAN", "starting_structure": "a calculated one from the Alexandria database"}, "values": {"neel_temperature_K": null, "mean_field_temperature_K": null, "curie_weiss_temperature_K": -161, "model_keeps_the_order": false, "magnon_bandwidth_meV": null, "mean_spins_with_what_they_induce_μB": {"Cu": 0.89}, "chief_couplings": [{"pair": "Cu–Cu", "distance_Å": 3.01, "neighbours": 2, "spins": "parallel", "J_meV": 0.15}, {"pair": "Cu–Cu", "distance_Å": 4.14, "neighbours": 1, "spins": "opposed", "J_meV": -41.7}, {"pair": "Cu–Cu", "distance_Å": 6.55, "neighbours": 1, "spins": "opposed", "J_meV": -0.6}, {"pair": "Cu–Cu", "distance_Å": 6.55, "neighbours": 1, "spins": "opposed", "J_meV": -0.3}]}, "ground_state": {"method": "r²SCAN", "program": "dft", "energy_above_hull_meV_per_atom": 47, "magnetic_order": "antiferromagnetic"}, "notes_on_the_results": {"notes": ["In this calculation it is an insulator.", "All of one atom's couplings add up to: Cu +42.5 meV. In such a sum each counts as positive where it favours this order. The model fades them out between 7 and 14 Å, and each sum is of the faded ones, though the chief couplings are given whole. In the model, parallel spins lie 42 meV per spin above this order, with the structure held.", "Cooled in UppASD, the model ends in a spiral or canted state, 0.42 meV per spin below this order. That gain is 1.9% of the cooled state's energy. In that state the Cu–Cu pairs at 3.01 Å that are parallel in this order have a mean cosine of −1.00, and the Cu–Cu pairs at 6.03 Å that are opposed in this order have a mean cosine of +1.00.", "In a classical Monte Carlo (UppASD) the cooled state orders at 6.4 K, against 167 K in mean field. Since that state isn't the collinear order that was calculated, neither of its temperatures is given as a value. Many other orders have almost the same energy, and the order in which the simulated sample began may only be frozen in, so the Monte Carlo's figure is an upper bound.", "The remaining notes are on the crystal's structure and ground state.", "The crystal's relaxation began in space group C2/m with 18 atoms in the primitive cell, and didn't keep that symmetry.", "Against the structure on which the magnetic orders were first compared, the lowest one's relaxation strains the crystal by up to 4.7% and shifts atoms by up to 0.16 Å.", "Without a U, the gap in r²SCAN of a compound with moments on an open d shell can be several times too narrow."]}, "run_times": {"this_property": ["r²SCAN single point (36 atoms, 48 k-points, spin-polarised, light settings): 20 s on 16 vCPUs (AMD EPYC).", "r²SCAN single point with exchange couplings (36 atoms, 60 k-points, spin-polarised): 15 min on 16 vCPUs (AMD EPYC).", "UppASD, classical Heisenberg Monte Carlo temperature scan with the model's ground state (4 spins and 276 couplings per cell, supercells of some thousands of spins): 32 s on 16 vCPUs (AMD EPYC).", "Together these used 4.3 vCPU-hours."]}}